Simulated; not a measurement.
{"material": "amorphous Hf₇₀Lu₃₀ oxynitride with 50% N", "nominal_atomic_percent": {"Hf": 28.23, "Lu": 12.1, "N": 29.84, "O": 29.84}, "how_its_cells_were_made": "The learned potential PET-MAD-S 1.6 cooled 6 melts of about 101 atoms (starting temperature 4400 to 4500 K) at 98 to 300 K/ps, with its pressure corrected to DFT's, to 45% of their starting temperature, and then to 300 K in a few ps. VASP, in r²SCAN+rVV10 without spin, then relaxed each glass's atoms and volume at 0 K. Springs kept the hot anions from pairing. So fast a quench leaves more disorder than a real glass has, and the composition may really crystallise or unmix.", "cells": 6, "density": {"method": "The volume that VASP's r²SCAN+rVV10 gave after the learned potential's quench.", "known_error": "It was 4% from the measured density (root mean square) in 45 oxide glasses and dense films.", "g_per_cm3": 10.0}, "thermal_conductivity": {"method": "Calculated by the harmonic theory of Allen and Feldman, in r²SCAN+rVV10 without spin, by our plane-wave PAW DFT code. That relaxed each cell's atoms again at its volume, to 0.003 eV/Å, and found its force constants by perturbation theory, at 500 eV and Γ. They were interpolated to 4×4×4 wavevectors, with the long-ranged forces of the Born charges. A mode's diffusivity sums its couplings to the others by the heat flux, and we gave that sum's delta function a Gaussian's standard deviation of 1 to 1.1 meV, which is four spacings of the lower half of the modes. The modes have Bose–Einstein statistics, and the structure is frozen at every temperature. Anharmonicity, the long free paths of sound waves, any electrons' heat and a film's interfaces are left out.", "known_error": "It usually reads low, and it failed its check on films. For about 55 bulk oxide glasses at room temperature, it gave a median 0.8 of the measured value, and 0.65 to 1.1 for eight in ten. About a quarter of those were measured as diffusivities, which we multiplied by our own heat capacities. For 19 oxide and nitride films the median was 0.8 too, but that range was 0.5 to 1.6, and it predicted the changes between one laboratory's films no better than assuming none. In–Zn and In–Ga–Zn oxides read 0.45 to 0.75, and no oxide of Hf or Zr could be checked. Other temperatures are nearly unchecked, and the cold values can be much lower still, as Si₃N₄'s was at 100 K.", "numerical_tests": "In tests on three to fourteen oxide cells each, other k-points, a higher cutoff or HSE06 moved the value at 300 K by under 2%. Twice the atoms moved Al₂O₃'s by 2%, and SiO₂'s by −1 ± 8%. VASP's force constants, with our own sum, agreed within 3% in two cells.", "cautions": ["Some of these results are doubtful; see the notes after them."], "at_300_k_w_per_m_k": 0.779, "its_standard_error_over_the_cells": 0.008, "by_cell_at_300_k_w_per_m_k": {"1": 0.793, "2": 0.811, "3": 0.765, "4": 0.771, "5": 0.76, "6": 0.771}, "thermal_diffusivity_at_300_k_mm2_per_s": 0.325, "by_temperature_w_per_m_k": {"100 K": 0.414, "150 K": 0.547, "200 K": 0.65, "250 K": 0.725, "300 K": 0.779, "400 K": 0.846, "500 K": 0.883, "600 K": 0.906}, "notes_on_the_results": {"cautions": ["In cells 3 and 6, the Bragg reflections are near or over our limit for a glass, so there may be some crystalline order.", "In cells 2 and 6, some interpolated modes away from Γ are imaginary, and are left out."]}}, "minimum_thermal_conductivity": {"method": "Cahill and Pohl's formula, for comparison, with the speeds of sound from Voigt's averages of VASP's r²SCAN+rVV10 elastic constants. For those a learned potential proposed how the ions follow a strain.", "known_error": "For about 75 oxides and nitrides, the value at 300 K was a median 1.0 times the measured one, and 0.7 to 1.6 for eight in ten. Such cells' Young's moduli average about a fifth under the measured ones, so the speeds are probably a tenth low.", "longitudinal_and_transverse_speeds_km_per_s": [4.64, 2.39], "at_300_k_w_per_m_k": 0.85, "at_high_temperature_w_per_m_k": 0.93}, "thermodynamics": {"method": "Our harmonic sums over the same r²SCAN+rVV10 modes of our DFT code, at constant volume.", "known_error": "They weren't checked against measurements. They leave out anharmonicity, expansion, the glass transition and the configurational entropy.", "heat_capacity_j_per_g_k": {"100 K": 0.111, "150 K": 0.157, "200 K": 0.193, "250 K": 0.22, "300 K": 0.239, "400 K": 0.264, "500 K": 0.279, "600 K": 0.287}, "vibrational_entropy_at_300_k_j_per_k_and_mole_of_atoms": 22.2, "zero_point_energy_mev_per_atom": 64.1}, "vibrations": {"method": "Our sums over the same harmonic r²SCAN+rVV10 modes and Allen–Feldman diffusivities of our DFT code, with the cells pooled. A participation ratio is 1 where all atoms share a mode's energy equally.", "known_error": "They weren't checked against measurements. In four cells of various glasses, VASP's wavenumbers agreed within about 5 cm⁻¹ (root mean square). So small a cell describes the lowest band poorly, and overstates a localised mode's participation ratio.", "columns": ["per cent of the modes", "their mean diffusivity in mm²/s", "per cent of the conductivity at 300 K", "their mean participation ratio at Γ", "per cent of the infrared intensity at Γ, by the Born charges of every cell"], "by_wavenumber_per_cm": {"0 to 50": [2.4, 0.734, 7.1, 0.2, 0.2], "50 to 100": [10.6, 0.43, 17.9, 0.26, 0.8], "100 to 150": [12.9, 0.377, 18.9, 0.27, 1.6], "150 to 200": [9.8, 0.309, 11.4, 0.29, 2.4], "200 to 250": [6.9, 0.175, 4.4, 0.27, 4.8], "250 to 300": [5.0, 0.209, 3.6, 0.23, 12.6], "300 to 350": [5.5, 0.292, 5.2, 0.24, 14.6], "350 to 400": [6.2, 0.318, 6.0, 0.26, 15.7], "400 to 450": [6.7, 0.324, 6.2, 0.28, 11.6], "450 to 500": [7.3, 0.293, 5.6, 0.27, 10.8], "500 to 550": [6.4, 0.285, 4.4, 0.27, 8.3], "550 to 600": [5.5, 0.288, 3.5, 0.26, 6.2], "600 to 650": [4.2, 0.293, 2.4, 0.26, 3.5], "650 to 700": [3.5, 0.28, 1.8, 0.22, 2.4], "700 to 750": [3.3, 0.224, 1.2, 0.16, 1.8], "750 to 800": [2.4, 0.104, 0.4, 0.1, 1.5], "800 to 850": [1.1, 0.054, 0.1, 0.05, 0.7], "850 to 900": [0.3, 0.037, 0.0, 0.03, 0.3]}}, "dielectric_response": {"method": "Perturbation theory in r²SCAN+rVV10 by our DFT code, on a shifted 2×2×2 mesh, with the ions' part from the harmonic modes at Γ. One soft mode can dominate that part in a cell, so these are medians over every cell.", "known_error": "These weren't themselves checked against measurements. In 356 oxide cells both constants were a median 2% above those of a method in VASP, whose static constant erred by about 25% against measured oxides. That one was 1.6 to 1.8 times too high for five of nine films with much La or Zr, and only 0.4 to 0.6 of the four highest measured constants, those of Nb₂O₅, SrTa₂O₆, LaLuO₃ and a bismuth borate.", "electronic_dielectric_constant": 5.84, "static_dielectric_constant": 24.1, "mean_born_charges_e": {"Hf": 4.72, "Lu": 3.73, "N": -3.29, "O": -2.7}}, "notes_on_the_results": {"remarks": ["2 of the 6 melts showed Bragg peaks at first, and ended amorphous only when cooled again, faster."]}, "run_times": ["r²SCAN+rVV10 relaxation, perturbation theory with a field and Allen–Feldman sums in our DFT code, 6 runs (99 to 104 atoms): 966 to 1,251 s each on 16 vCPUs (AMD EPYC)."]}